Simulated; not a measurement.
{"formula": "SrWN3", "space_group": "P1", "property": "elastic stiffness", "method": {"name": "r²SCAN, from the stresses under strains of about 1% with the atoms relaxed, at 0 K", "program": "our DFT code", "known_error": "In our tests of r²SCAN on semiconductors and insulators without moments, the bulk modulus was typically 6% from the measured one (167 crystals), and the shear modulus 4%, mostly too high (57)."}, "notes": ["The constants are the independent ones, in Voigt's notation, with x along a and y in the plane of a and b.", "The first three moduli are a polycrystal's, as Hill's means of Reuss's and Voigt's bounds, and they give the sound speeds and the Debye temperature. The hydrostatic bulk modulus is a single crystal's, in the limit of zero pressure. The minimum conductivity is Cahill's estimate of what vibrations alone would carry in the same solid fully disordered, at high temperature, and isn't the crystal's.", "An elastically stable crystal can still have unstable vibrations.", "The values leave out spin–orbit coupling.", "The remaining notes are on the crystal's structure and ground state.", "The gap in r²SCAN is typically 20 to 30% too narrow, by our tests."], "values": {"bulk_modulus_GPa": 114, "shear_modulus_GPa": 60.3, "young_modulus_GPa": 154, "poisson_ratio": 0.28, "elastically_stable": true, "elastic_constants_GPa": {"C11": 257, "C12": 86.6, "C13": 73.6, "C22": 171, "C23": 72.4, "C33": 231, "C44": 50.3, "C55": 71.9, "C66": 63.1, "C14": 6.6, "C15": 17.8, "C16": 6.0, "C24": 30.1, "C25": 1.9, "C26": 10.1, "C34": 33.1, "C35": 27.4, "C36": -6.5, "C45": -7.3, "C46": 2.8, "C56": 15.0}, "density_g_per_cm3": 7.25, "hydrostatic_bulk_modulus_GPa": 103, "bulk_modulus_bounds_GPa": [103, 125], "shear_modulus_bounds_GPa": [55.2, 65.4], "universal_anisotropy_index": 1.1, "bulk_over_shear_modulus": 1.89, "young_moduli_along_x_y_z_GPa": [201, 119, 168], "linear_compressibilities_along_x_y_z_per_TPa": [1.68, 4.53, 3.48], "longitudinal_sound_speed_km_per_s": 5.18, "transverse_sound_speed_km_per_s": 2.88, "mean_sound_speed_km_per_s": 3.21, "debye_temperature_K": 393, "minimum_lattice_thermal_conductivity_W_per_m_K": 1.0}, "structure": {"cell": {"a": 3.666, "b": 6.343, "c": 6.63, "alpha": 110.07, "beta": 96.37, "gamma": 91.06}, "sites": [["Sr", "1a", 0, 0, 0], ["Sr", "1a", 0.063, 0.531, 0.4702], ["W", "1a", 0.4754, 0.5088, 0.9824], ["W", "1a", 0.5509, 0.0313, 0.477], ["N", "1a", 0.068, 0.101, 0.4238], ["N", "1a", 0.5142, 0.3341, 0.1436], ["N", "1a", 0.5217, 0.8064, 0.1672], ["N", "1a", 0.5648, 0.8615, 0.6422], ["N", "1a", 0.6461, 0.3712, 0.6832], ["N", "1a", 0.9494, 0.4867, 0.8472]], "relaxed_in": "r²SCAN", "starting_structure": "a calculated one from the Materials Project"}, "ground_state": {"method": "r²SCAN", "program": "our DFT code", "energy_above_hull_meV_per_atom": 51, "magnetic_order": "none"}, "notes_on_the_results": {"notes": ["The remaining notes are on the crystal's structure and ground state.", "An estimate puts this formula's other structure higher. It rests on a stored DFT result in VASP's r²SCAN+rVV10, shifted by a fit to the scale of our DFT code's r²SCAN. Only the shift depends on a structure that a learned potential relaxed."]}, "run_times": {"this_property": ["Our DFT code, r²SCAN relaxation in a fixed cell for the elastic constants, 4 runs (10 atoms, 128 k-points): from 22 s to 26 s (both of those: 6 steps) on 16 vCPUs, summing to 97 s.", "Our DFT code, r²SCAN relaxation in a fixed cell for the elastic constants, 9 runs (10 atoms, 128 k-points): from 21 s (4 steps) to 86 s (6 steps) on 4 vCPUs, summing to 7.3 min.", "Together these used 55 vCPU-minutes."]}}